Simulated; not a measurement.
{"formula": "ScAsS3", "space_group": "Pnma", "property": "point defect", "of": {"defect": "interstitial S"}, "method": {"name": "r²SCAN+rVV10 supercell at one k-point, searched from several starting structures in PBEsol, corrected for its size, and set against HSE06's band edges", "program": "VASP 6.6.1, with our DFT code for the band edges and the permittivity, and pydefect 0.10.1 for the correction"}, "notes": ["Charges from +4 to −2 were calculated, in a supercell of 60 atoms whose images lie 9.5 Å apart. There, at one mean-value k-point, away from Γ, VASP relaxed 23 defect structures with PBEsol, and then, with r²SCAN+rVV10, the best at each charge that the defect held. A relaxation stops, often at its first step in the second functional, once it is predicted to gain under 4 meV more in the first or 8 meV in the second, and that gain is counted. One that runs out of steps may have up to 50 meV left. The size correction (after Kumagai and Oba) uses a static permittivity of 14 to 21 by axis."], "caution": "Some of these results are doubtful; see the notes after them.", "structure": {"cell": {"a": 9.532, "b": 3.614, "c": 12.889}, "sites": [["Sc", "4c", 0.1503, 0.25, 0.0364], ["As", "4c", 0.0607, 0.25, 0.639], ["S", "4c", 0.1624, 0.25, 0.478], ["S", "4c", 0.304, 0.25, 0.2062], ["S", "4c", 0.4926, 0.25, 0.6183]], "relaxed_in": "r²SCAN+rVV10", "starting_structure": "a calculated one from the Alexandria database"}, "values": {"host_band_gap_eV": 1.59, "stable_charges": [2, 0], "further_charges_may_be_stable": true, "transition_levels": [{"charges": "+2/0", "above_valence_band_eV": 0.77, "below_conduction_band_eV": 0.82}], "formation_energy_with_fermi_level_at_valence_band_top_eV": {"+4": -0.13, "+3": -0.25, "+2": -0.38, "+1": 0.45, "0": 1.17, "-1": 3.54, "-2": 4.81}, "formation_energy_with_fermi_level_in_mid_gap_eV": 1.17, "growth_for_these_energies": {"favours_the_defect": "most", "chemical_potentials_from_elements_at_0_K_eV": {"S": 0.0}, "in_equilibrium_with": ["the phases into which the crystal would decompose, in its place", "elemental S"]}, "opposite_growth": {"chemical_potentials_from_elements_at_0_K_eV": {"S": -0.21}, "in_equilibrium_with": ["the phases into which the crystal would decompose, in its place", "solid As₂S₃ from the Materials Project", "solid As₄S₄ from the Materials Project"], "adds_to_formation_energy_eV": 0.21}, "capture_of_a_carrier": {"charge_before": 1, "captures": "hole", "zero_phonon_line_eV": 0.83, "relaxation_energy_eV": 0.7, "mean_phonon_energy_meV": 11, "huang_rhys_factor": 61.7, "classical_barrier_to_nonradiative_capture_eV": 0.01, "emission_peak_if_radiative_eV": null, "emission_width_at_300_K_eV": null}}, "ground_state": {"method": "r²SCAN+rVV10", "program": "our DFT code", "energy_above_hull_meV_per_atom": 48, "magnetic_order": "none"}, "notes_on_the_results": {"notes": ["Aligned by the mean electrostatic potential, HSE06's valence-band top lies 0.30 eV below r²SCAN+rVV10's, and its conduction-band bottom 0.26 eV above r²SCAN+rVV10's, whose gap is 1.03 eV with the supercell's settings. Unless it is said below, a deep level stays put while those edges move, so its depth changes by that edge's shift.", "The level (+2/0) takes more than one electron at once, but there the charge +1 lies 0.05 eV higher, so near that a negative U isn't shown. No negative state was found to be stable in the gap (though the crossing (0/−2) lies only 0.23 eV inside the conduction band).", "At a charge of 0, it has 1 S at 2.03 Å, and one S atom has moved 1.0 Å away from it. At a charge of +2, it has 2 S at 2.04 to 2.10 Å, and 3 As atoms have moved 0.7 to 0.9 Å away from it.", "At a charge of +4 it or the atoms near it can rearrange, but the best such structure that was found misses being stable by 0.25 eV where it comes nearest: it has 2 S at 2.02 Å, and 2 As atoms have moved 0.9 Å away from it.", "These energies put the crystal 48 meV per atom above its competing phases of other formulas, so it is taken as level with them, which narrows the chemical potentials' range or fixes them.", "At a charge of +1 the defect can capture a hole from the valence-band top, which frees 0.83 eV. The atoms then move, by 11.4 amu^½ Å in mass-weighted distance, and give 0.70 eV to phonons, so the emission peaks at 0.12 eV. Of that relaxation, 0.13 eV is the correction for the cell's size, mostly for the ions' polarisation beyond it. The motion and its forces are only those within the cell. By the forces that set off that motion, the phonons' mean energy is 11 meV, and so the Huang–Rhys factor is 62. That makes the band 0.21 eV wide at half its height in the cold, and 0.45 eV at 300 K. The two states' parabolas cross 0.01 eV up, which is the classical barrier to capture without light. Any error in HSE06's gap passes into these energies. This capture is at the level (+2/+1), 0.83 eV above the valence-band top and 0.77 eV below the conduction-band bottom. That isn't among the levels above, since the state at a charge of +1 misses being stable by 0.05 eV where it comes nearest. In that state, with one unpaired electron and 59% of the atoms' spin on two S and one As, it has 1 S at 2.01 Å and 1 As at 2.32 Å, and one As atom has moved 0.9 Å away from it. Stiff modes rule the phonons' mean energy, so the Huang–Rhys factor is a lower bound. By these energies so much of what the capture frees goes to phonons that it would hardly give light, so its peak and width are only for information. In our tests in GaN, this method's emission peaks were 0.15 to 0.9 eV too low.", "With the Fermi level less than 0.19 eV above the valence-band top its energy is below zero, so it would form until it had pushed the Fermi level back.", "The size correction reaches 1.7 eV, so the energy at a charge of +4 is less sure. Each charge's spin was chosen at a k-point that splits degenerate levels, and in PBEsol unless another came close there, so a higher one may be the true one. Only its likeliest places were calculated, so a lower one may have been missed. Only the nearest neighbours are listed, so longer bonds may be left out.", "The remaining notes are on the crystal's structure and ground state.", "At its size, the gap in r²SCAN+rVV10 is typically 20 to 40% too narrow, by our tests, and can be under half the real one."], "on_the_method": {"known_error": "This sort of defect wasn't checked systematically, but donors' levels deeper than 0.1 eV were 0.4 eV from measured ones on average, and anion vacancies' 0.6 eV; formation energies were 0.5 eV off for Schottky and Frenkel pairs, nearly all in halides, and a like calculation of neutral oxygen vacancies was 0.8 eV off."}}, "run_times": {"this_property": ["Our DFT code, r²SCAN single point, 2 runs (20 atoms): 14 s (20 k-points) and 29 s (84 k-points) on 4 vCPUs (AMD EPYC).", "Our DFT code, r²SCAN single point with band energies (20 atoms, 20 k-points, bands at 66 k-points): 11 s on 16 vCPUs (AMD EPYC).", "Our DFT code, r²SCAN single point with band energies, 5 runs (20 atoms): from 13 s (20 k-points, bands at 5 k-points) to 19 s (20 k-points, bands at 14 k-points) on 4 vCPUs (AMD EPYC), summing to 83 s.", "Our DFT code, HSE06 single point with band energies (20 atoms, 48 k-points, bands at 2 k-points): 2.0 min on 32 vCPUs (AMD EPYC).", "Our DFT code, r²SCAN DFPT Γ-point phonons, permittivity and Born charges with their ground state (20 atoms, 60 k-points, further k-points of its own for the field's response): 2.6 min on 16 vCPUs (AMD EPYC).", "pydefect, finite-size charge corrections, 26 runs: 2 to 4 s each on 4 vCPUs, summing to 65 s.", "Its runs, timed or not, include those on the perfect crystal, and any on an element, but not those behind its hull of competing phases."]}}